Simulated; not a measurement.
{"formula": "Y4NiTeSe2", "space_group": "P2/m", "property": "optical response and colour of a metal", "method": {"name": "r²SCAN+rVV10", "program": "dft", "known_error": "In our tests on 21 metals, its reflectance near 633 nm missed the measured one by 4 percentage points in the median, but by 19 to 28 in copper, TiN and AuAl₂, and in an earlier test by 38 in VN."}, "notes": ["The spectrum is that of independent particles, without local fields or spin–orbit coupling. The free electrons' damping isn't calculated, but taken as 0.1 eV. The transitions between bands are smeared by 0.1 eV, and their lifetimes, which would smooth peaks and dips, are left out.", "A reflectance is a flat surface's at normal incidence, and the colour is that of its mirror reflection in daylight. They and ε are means over polarisations. The film is free-standing and has that mean ε, and the sunlight is AM1.5G. The sphere is far smaller than the wavelength, and a value for a range is a mean over photon energy. The dip is the lowest clear local minimum from 390 to 750 nm, and its place is only rough.", "The lowest plasmon is taken as the first energy at which ε₁ rises through zero with an ε₂ under 2, or under 5 if that zero is sharp. The strongest peak of energy loss can lie far higher. Over 8 eV ε₁ often grazes zero, so the plasmon can be many eV wide, and another zero could have counted. Its energy hasn't been tested against measurement."], "structure": {"cell": {"a": 7.206, "b": 4.011, "c": 7.255, "beta": 108.41}, "sites": [["Y", "2m", 0.2528, 0, 0.774], ["Y", "2n", 0.2295, 0.5, 0.2182], ["Ni", "1a", 0, 0, 0], ["Te", "1f", 0, 0.5, 0.5], ["Se", "1e", 0.5, 0.5, 0], ["Se", "1g", 0.5, 0, 0.5]], "relaxed_in": "r²SCAN+rVV10", "starting_structure": "a calculated one from the Alexandria database"}, "values": {"unscreened_plasma_energy_of_free_electrons_eV": 2.64, "least_unscreened_plasma_energy_over_polarisations_eV": 2.29, "polarisation_of_plasmon_and_onset": "in the direction in which the crystal conducts best", "lowest_plasmon_eV": 15.64, "interband_onset_eV": null, "reflectance_percent": {"450 nm": 29, "550 nm": 27, "633 nm": 33, "650 nm": 33}, "permittivity_at_633_nm": {"ε1": 3.3, "ε2": 7.5}, "dip_in_reflectance": {"wavelength_nm": 500, "reflectance_percent": 26}, "interband_ε2": {"0.5 eV": 43, "0.75 eV": 26, "1 eV": 14, "1.25 eV": 7.9, "1.5 eV": 5.8, "2 eV": 7.2, "3 eV": 7.6, "5 eV": 8.7}, "colour_CIELAB": {"L*": 60, "a*": 6, "b*": -1, "C*": 6}, "sunlight_absorbed_by_an_opaque_piece_percent": 59, "daylight_through_a_10_nm_film_percent": 54, "width_of_hyperbolic_range_eV": 0.0, "absorption_of_a_small_sphere_in_water_um2_per_um3": {"400 to 700 nm": 16, "700 to 1350 nm": 13}, "mean_interband_ε2_from_800_to_2500_nm": 17}, "ground_state": {"method": "r²SCAN+rVV10", "program": "dft", "energy_above_hull_meV_per_atom": 97, "magnetic_order": "none"}, "notes_on_the_results": {"notes": ["The free electrons' plasma energy is 2.64 eV (2.9 at 46° from c, 2.6 along b and 2.3 at 28° from a). The plasmon is given for light polarised in the direction in which the crystal conducts best. That polarisation's ε₁ first rises through zero at 1.42 eV, but with an ε₂ of 5.6 that is too damped to count as a plasmon. The lowest zero that is sharp, or has little loss, is the plasmon at 15.64 eV.", "Up to 8 eV, the mean ε₂ of the transitions between bands has local peaks of 7.5 at 1.9 eV and 9.0 at 5.1 eV. For light polarised in the direction in which the crystal conducts best, the ε₂ of the transitions between bands is already over 1 at 0.3 eV, the lowest energy that is looked at, so no onset is given. A clear window, in which it stays under 1 just above the plasmon, is looked for only where the plasmon lies under 5 eV.", "At 633 nm, depending on the polarisation, the reflectance runs from 31 to 34%, a contrast of 2 points by the unrounded values.", "Between 0.5 and 5 eV, a small sphere of it in water absorbs with its most prominent peak at 1.51 eV, where its cross-section for each volume is 18 μm² per μm³ and ε is −3.4 + 6.4i for the polarisation that absorbs most. By 5 eV that cross-section has risen further, to 38. The sphere's plasmon needs ε₁ near −3.5 and a small ε₂.", "From 5.84 eV to 6.48 eV, ε₁ is negative for one polarisation and positive for another, and that is the widest of several such stretches. But to count as hyperbolic it has to be larger in size than ε₂ in both, and no such range is 0.05 eV wide. Within that stretch it comes nearest at 6.07 eV, where ε is −0.77 + 6.8i along b and 0.92 + 7.7i at 25° from c."]}, "run_times": {"this_property": ["r²SCAN+rVV10 single point with independent-particle optics (8 atoms, 300 k-points, 150-point k-mesh for the optics, 137 bands, k·p interpolation between the k-points): 31 s on 16 vCPUs (AMD EPYC)."]}}